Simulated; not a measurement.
{"formula": "CaMg2Ni2", "space_group": "I4/mmm", "property": "optical response and colour of a metal", "method": {"name": "r²SCAN", "program": "dft", "known_error": "In our tests on 21 metals, its reflectance near 633 nm missed the measured one by 4 percentage points in the median, but by 19 to 28 in copper, TiN and AuAl₂, and in an earlier test by 38 in VN."}, "notes": ["The spectrum is that of independent particles, without local fields or spin–orbit coupling. The free electrons' damping isn't calculated, but taken as 0.1 eV. The transitions between bands are smeared by 0.1 eV, and their lifetimes, which would smooth peaks and dips, are left out.", "A reflectance is a flat surface's at normal incidence, and the colour is that of its mirror reflection in daylight. They and ε are means over polarisations. The film is free-standing and has that mean ε, and the sunlight is AM1.5G. The sphere is far smaller than the wavelength, and a value for a range is a mean over photon energy. The dip is the lowest clear local minimum from 390 to 750 nm, and its place is only rough.", "The lowest plasmon is taken as the first energy at which ε₁ rises through zero with an ε₂ under 2, or under 5 if that zero is sharp. The strongest peak of energy loss can lie far higher. Over 8 eV ε₁ often grazes zero, so the plasmon can be many eV wide, and another zero could have counted. Its energy hasn't been tested against measurement."], "structure": {"cell": {"a": 4.152, "c": 10.962}, "sites": [["Ca", "2a", 0, 0, 0], ["Mg", "4d", 0, 0.5, 0.25], ["Ni", "4e", 0, 0, 0.3979]], "relaxed_in": "r²SCAN", "starting_structure": "a calculated one from the Open Quantum Materials Database"}, "values": {"unscreened_plasma_energy_of_free_electrons_eV": 4.59, "least_unscreened_plasma_energy_over_polarisations_eV": 4.14, "polarisation_of_plasmon_and_onset": "along c", "lowest_plasmon_eV": 10.23, "interband_onset_eV": null, "reflectance_percent": {"450 nm": 65, "550 nm": 63, "633 nm": 64, "650 nm": 64}, "permittivity_at_633_nm": {"ε1": -8.4, "ε2": 20}, "dip_in_reflectance": {"wavelength_nm": 520, "reflectance_percent": 63}, "interband_ε2": {"0.5 eV": 66, "0.75 eV": 22, "1 eV": 21, "1.25 eV": 34, "1.5 eV": 26, "2 eV": 19, "3 eV": 9.6, "5 eV": 1.9}, "plasmonic_quality_−ε1/ε2_at_633_nm": 0.42, "colour_CIELAB": {"L*": 84, "a*": 1, "b*": -1, "C*": 1}, "sunlight_absorbed_by_an_opaque_piece_percent": 34, "daylight_through_a_10_nm_film_percent": 24, "width_of_hyperbolic_range_eV": 0.0, "absorption_of_a_small_sphere_in_water_um2_per_um3": {"400 to 700 nm": 16, "700 to 1350 nm": 4.6}, "mean_interband_ε2_from_800_to_2500_nm": 29}, "ground_state": {"method": "r²SCAN", "program": "dft", "energy_above_hull_meV_per_atom": 109, "magnetic_order": "none"}, "notes_on_the_results": {"notes": ["The free electrons' plasma energy is 4.59 eV (4.1 across c and 5.4 along c). The plasmon is given for light polarised along c, where the crystal conducts best. With the transitions between bands, the lowest plasmon lies at 10.23 eV, where that polarisation's ε₁ rises through zero and ε₂, with the free electrons' part, is 0.67. By axis, the lowest plasmons are: 7.12 eV (a zero at 0.90 eV is too damped) across c and none under 8 eV along c.", "Up to 8 eV, the mean ε₂ of the transitions between bands has local peaks of 34 at 1.3 eV, 2.5 at 5.8 eV and 2.3 at 7.4 eV. For light polarised along c, the ε₂ of the transitions between bands is already over 1 at 0.3 eV, the lowest energy that is looked at, so no onset is given. A clear window, in which it stays under 1 just above the plasmon, is looked for only where the plasmon lies under 5 eV.", "At 633 nm, depending on the polarisation, it reflects 62% across c and 67% along c, a contrast of 5 points.", "Between 0.5 and 5 eV, a small sphere of it in water absorbs with its most prominent peak at 4.68 eV, where its cross-section for each volume is 217 μm² per μm³ and ε is −2.9 + 1.6i for the polarisation that absorbs most. The sphere's plasmon needs ε₁ near −3.5 and a small ε₂.", "From 0.91 eV to 1.31 eV, ε₁ is negative for one polarisation and positive for another, and that is the widest of several such stretches. But to count as hyperbolic it has to be larger in size than ε₂ in both, and no such range is 0.05 eV wide. Within that stretch it comes nearest at 1.04 eV, where ε is 12 + 24i across c and −28 + 26i along c."]}, "run_times": {"this_property": ["r²SCAN single point with independent-particle optics (5 atoms, 800 k-points, 400-point k-mesh for the optics, 78 bands, k·p interpolation between the k-points): 52 s on 4 vCPUs (Intel Xeon)."]}}